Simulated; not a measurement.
{"step": "Mo(acac)3* → Mo(CH3C(O)CC(CH3)O)(acac)2* + H*", "abbreviations": {"acac": "acetylacetonate, C5H7O2"}, "face": "Mo(110)", "about": "Part of a network of reactions for the thermal atomic layer deposition of Mo on itself. The slab was cut from the crystal at rev-vdW-DF2's lattice (a = 3.149 Å), and is 6.7 Å thick, with its lowest 50% of atoms held. In rev-vdW-DF2's tests of this slab with Cl, CO and an adatom, a finer k-mesh than the energies' moved an energy of adsorption by up to 0.03 eV (1.5%), a wider cell (where the site was the same) by 0.02 eV (0.8%), and more held layers by 0.02 eV (0.9%), where the percentages are of those energies' mean size. ", "method": "Plane-wave PAW DFT in our DFT code. rev-vdW-DF2 made the structures and vibrations, from starts that learned potentials proposed, and r²SCAN+rVV10, optB88-vdW and RPBE are single points on those structures. optB88-vdW is close kin to rev-vdW-DF2, so their agreement shows little, and RPBE has no dispersion, so it binds large fragments too weakly. A star marks what is adsorbed. Each fragment is alone in its cell on a clean face, where a film that grows is crowded and rough. Energies are electronic, with no zero-point energy unless they say so. The slab is Mo100, with its lowest 50 atoms held, in a cell of 1.75 nm² by 27.5 Å, with a dipole correction. Its k-mesh is 2×2 shifted for structures and 3×3 for energies, which are extrapolated from a Gaussian smearing of 0.2 eV. Each energy had a search for lower electronic states. rev-vdW-DF2's also tested for a magnet, and the other methods have spin only where it found one. Wavenumbers are with the slab held still, so by the reduced mass the stretch of a bond to one of its atoms is too low, by up to about half where that atom is much the lighter. Reactants and products are each at their lowest found, and apart, from runs that aren't among those timed here. For a metal complex that any cycle doses, a whole silane, H2, O2, O3 and N2O, that is only among the forms in which it lands from the gas. Free molecules and solids were relaxed in rev-vdW-DF2 too, in cells and meshes of their own, and each method has one cutoff for them and the slab. Atoms count as bonded within 1.22 times the sum of their covalent radii plus 0.1 Å, and hollows of different stacking aren't told apart.", "search": "The learned potential PET-MAD began 18 scans and 40 guesses with the bonds half made, and refined the lowest, which it also tried at 24 other places. Another learned potential climbed from 32 copies of the lowest tops. DFT tried 3 of the lowest paths, and a lower one may exist. Moves between sites and conformers are taken to be faster than the step. One calculator jumped between all these structures, which is the likely cause of any warning on its trajectory's energy.", "known_errors": ["Against 15 barriers of small molecules on Ru, Rh, Ir and NiAl, derived from measurements (three are those of functionals that match molecular beams, one of them RPBE), the mean absolute error was 0.41 eV (46% of the mean size) in rev-vdW-DF2, 0.50 (55%) in r²SCAN+rVV10, 0.35 (39%) in optB88-vdW and 0.16 (18%) in RPBE. On average rev-vdW-DF2 put the 7 from the gas 0.56 eV (77%) too low, the 5 splittings on the surface 0.29 eV (31%) too low and the 3 recombinations 0.28 eV (22%) too high. In rev-vdW-DF2, 29 differences between them of over 0.2 eV (0.87 on average) were 58% off, and 86% had the right sign. So rev-vdW-DF2 missed our pass mark (0.2 eV and 25%, with differences under 50% off and 85% right in sign). RPBE met it. Trends between faces are barely tested. No measured case had a halogen, a precursor or a large ligand, or was on Mo or a silicide.", "In all 26 whole reactions that were checked against tabulated enthalpies (of metal halides, carbonyls and RuO₄), all four methods put the way from the gaseous precursor to the film too far uphill, by a mean 1.6 to 1.9 eV a molecule (47% to 57% of the mean size). Their spread doesn't show this error, and how it's shared among the steps is unknown.", "A random 162 steps were searched again on PET-MAD alone, about three times as hard and from another seed. In rev-vdW-DF2 its top was over 0.1 eV lower (about 14% of a typical barrier) in 24, and that much higher in 11. Only 10 of the lower ones were converged saddles that lead to the products, and those were at most 0.5 eV lower.", "As a test of the program alone, VASP made r²SCAN+rVV10 single points on the same structures for 1099 steps of smaller fragments without spin. Its barriers differed from our DFT code's by a mean 0.004 eV (0.6% of their mean size), and by at most 0.03."], "outcome": "The top is a saddle that was converged on DFT's forces, with a negative curvature along its mode. DFT relaxations from its two sides gave the structures before and after it. Those could stop at 0.05 eV/Å, so either may be a shelf and no true minimum.", "top_above_the_reactants_eV": {"rev-vdW-DF2": 0.64, "r²SCAN+rVV10": 0.88, "optB88-vdW": 0.65, "RPBE": 0.63, "range": "0.25 eV, 36% of their mean size (0.24 eV without RPBE)"}, "top_above_the_free_molecule_eV": {"rev-vdW-DF2": -6.19, "r²SCAN+rVV10": -6.41, "optB88-vdW": -5.86, "RPBE": -1.36, "range": "5.05 eV, 102% of their mean size (0.55 eV without RPBE)", "signs": "agree"}, "reaction_energy_eV": {"rev-vdW-DF2": -0.32, "r²SCAN+rVV10": -0.18, "optB88-vdW": -0.25, "RPBE": 0.04, "range": "0.36 eV, 182% of their mean size (0.14 eV without RPBE)", "signs": "differ, but only by RPBE's"}, "rates": {"about": "By transition-state theory, at kT/h over the highest in free energy of the top and the two sides, with no tunnelling, diffusion or count of equivalent paths. Where two fragments meet, a constant is per site, and is to be multiplied by both coverages. The adsorbate's atoms vibrate harmonically on a rigid slab, with imaginary modes and those under 50 cm⁻¹ raised to that, which understates the entropy of what is loosely bound.", "°C": [200, 300, 400], "forward": {"rev-vdW-DF2_zero_point_change_to_the_top_eV": -0.12, "rev-vdW-DF2_prefactor_over_the_top_at_300_°C_per_s": "2.8e+13", "log10_rate_constant_per_s": {"rev-vdW-DF2": [7.8, 8.9, 9.7], "r²SCAN+rVV10": [5.3, 6.8, 7.9], "optB88-vdW": [7.8, 8.8, 9.6], "RPBE": [8.0, 9.0, 9.7], "range": [2.7, 2.2, 1.8], "range_without_RPBE": [2.5, 2.1, 1.8]}}, "backward": {"rev-vdW-DF2_zero_point_change_to_the_top_eV": 0.04, "rev-vdW-DF2_prefactor_over_the_top_at_300_°C_per_s": "4.1e+13", "log10_rate_constant_per_s": {"rev-vdW-DF2": [3.0, 4.9, 6.2], "r²SCAN+rVV10": [1.9, 3.9, 5.4], "optB88-vdW": [3.6, 5.4, 6.6], "RPBE": [6.9, 8.1, 9.0], "range": [5.0, 4.2, 3.6], "range_without_RPBE": [1.7, 1.5, 1.2]}}, "from_the_gas": {"about": "Of an ideal gas that is trapped at every collision, and then either leaves or takes this step, on 15 sites a nm².", "collisions_per_site_and_s_at_10_Pa": [4100.0, 3700.0, 3400.0], "log10_chance_per_collision": {"rev-vdW-DF2": [0.0, 0.0, 0.0], "r²SCAN+rVV10": [0.0, 0.0, 0.0], "optB88-vdW": [0.0, 0.0, 0.0], "RPBE": [0.0, 0.0, 0.0], "range": [0.0, 0.0, 0.0], "range_without_RPBE": [0.0, 0.0, 0.0]}}}, "in_rev-vdW-DF2": {"apart": {"Mo(acac)3*": "Mo to 4 Mo; H to 1 Mo (×3); C to 2 Mo; O to 1 Mo (×5); C to 1 Mo (×5); C to 3 Mo (×2)", "Mo(CH3C(O)CC(CH3)O)(acac)2*": "Mo to 4 Mo; C to 2 Mo (×4); O to 1 Mo (×3); C to 1 Mo (×5); H to 1 Mo; O to 2 Mo (×2); C to 3 Mo", "H*": "H to 3 Mo"}, "along_the_path": {"before": {"eV_against_the_top_on_the_structures_mesh": -0.35, "parting_C22–H23_Å": 1.14, "bonded": "Mo to 4 Mo; C to 1 Mo (×5); H to 1 Mo (×2); C to 3 Mo; O to 1 Mo (×4); O to 2 Mo; C to 2 Mo"}, "top": {"eV_against_the_top_on_the_structures_mesh": 0.0, "parting_C22–H23_Å": 1.5, "bonded": "Mo to 4 Mo; C to 1 Mo (×4); H to 1 Mo (×2); C to 3 Mo; O to 1 Mo (×4); O to 2 Mo; C to 2 Mo"}, "after": {"eV_against_the_top_on_the_structures_mesh": -1.12, "parting_C22–H23_Å": 3.03, "bonded": "Mo to 4 Mo; C to 1 Mo (×3); H to 1 Mo; C to 3 Mo; O to 1 Mo (×4); C to 2 Mo (×2); O to 2 Mo; H to 3 Mo"}}, "at_the_top": {"bonds_to_the_slab_Å": {"Mo1–Mo(s)": [2.59, 2.66, 2.95, 2.98], "C2–Mo(s)": [2.63], "H3–Mo(s)": [2.06], "C6–Mo(s)": [2.6, 2.63, 2.63], "O7–Mo(s)": [2.11], "C8–Mo(s)": [2.26], "C10–Mo(s)": [2.44], "O15–Mo(s)": [2.13], "C20–Mo(s)": [2.31], "O21–Mo(s)": [2.13, 2.21], "C22–Mo(s)": [2.16, 2.34], "H23–Mo(s)": [1.82], "O29–Mo(s)": [2.16], "O43–Mo(s)": [2.2]}, "own_bonds_Å": {"C2–H3": 1.15, "C2–C6": 1.51, "Mo1–O7": 2.12, "C6–O7": 1.4, "C6–C8": 1.46, "C8–C10": 1.43, "C10–C11": 1.51, "Mo1–O15": 2.08, "C10–O15": 1.4, "C16–C20": 1.51, "C20–O21": 1.4, "C20–C22": 1.47, "C22–C24": 1.4, "C24–C25": 1.5, "Mo1–O29": 2.09, "C24–O29": 1.36, "C30–C34": 1.5, "Mo1–O35": 2.1, "C34–O35": 1.29, "C34–C36": 1.41, "C36–C38": 1.4, "C38–C39": 1.48, "Mo1–O43": 2.09, "C38–O43": 1.32}, "bader_charge_e": -2.86, "bader_charges_e": {"Mo1": 1.41, "C2": -0.03, "C6": 0.29, "O7": -1.08, "C8": -0.17, "C10": 0.32, "C11": -0.01, "O15": -1.1, "C16": 0.03, "C20": 0.32, "O21": -1.09, "C22": -0.37, "C24": 0.5, "C25": 0.03, "O29": -1.14, "C30": 0.02, "C34": 0.74, "O35": -1.13, "C36": -0.04, "C38": 0.61, "C39": -0.03, "O43": -1.17}, "work_function_eV": {"clean": 4.84, "with_it": 3.5}, "d_band_centre_of_the_bonded_atoms_when_clean_eV": -0.2, "largest_move_of_a_slab_atom_Å": 0.15, "wavenumbers_cm-1": "1002i 54 61 75 83 89 98 100 115 122 144 151 154 168 169 176 180 188 199 206 216 222 235 242 250 258 260 264 269 277 282 287 298 308 325 329 377 380 385 424 440 440 461 466 475 497 516 537 548 568 571 587 615 618 622 652 677 776 789 794 832 858 914 926 936 962 969 973 986 999 1002 1006 1006 1010 1011 1033 1043 1113 1129 1172 1179 1181 1209 1237 1254 1300 1306 1332 1338 1344 1347 1349 1365 1379 1383 1400 1403 1404 1416 1419 1421 1424 1427 1460 1461 1474 1507 1522 1640 2367 2582 2593 2846 2897 2909 2913 2947 2961 2981 2998 3014 3019 3030 3034 3034 3046 3056 3061 3107", "structure_Å": "Mo1 0.00 0.00 2.07; C2 -2.72 3.46 2.70; H3 -3.57 3.76 2.00; H4 -2.45 4.38 3.24; H5 -3.22 2.75 3.38; C6 -1.50 2.78 2.11; O7 -1.60 1.38 2.18; C8 -0.23 3.45 2.37; H9 -0.30 4.40 2.90; C10 1.09 2.95 2.11; C11 2.25 3.67 2.74; H12 2.56 3.13 3.66; H13 3.20 3.66 2.13; H14 2.01 4.72 2.98; O15 1.34 1.58 2.04; C16 -2.49 -5.97 3.25; H17 -1.93 -5.79 4.18; H18 -2.71 -7.04 3.17; H19 -3.44 -5.42 3.31; C20 -1.70 -5.49 2.06; O21 -0.64 -6.34 1.72; C22 -1.54 -4.05 1.81; H23 -2.87 -3.37 1.75; C24 -0.77 -3.11 2.50; C25 -0.03 -3.40 3.77; H26 0.18 -4.47 3.84; H27 0.92 -2.85 3.83; H28 -0.65 -3.09 4.63; O29 -1.03 -1.81 2.19; C30 0.82 0.40 6.38; H31 -0.04 -0.14 6.79; H32 1.70 0.22 7.01; H33 0.57 1.47 6.42; C34 1.05 -0.01 4.95; O35 0.05 0.19 4.16; C36 2.28 -0.55 4.56; H37 3.06 -0.62 5.32; C38 2.63 -1.04 3.30; C39 3.99 -1.55 3.00; H40 4.63 -1.61 3.89; H41 3.95 -2.53 2.50; H42 4.50 -0.83 2.30; O43 1.78 -1.07 2.29; Mo(s) -1.87 1.13 0.10; Mo(s) -1.03 -1.41 0.07; Mo(s) 0.92 1.23 -0.01; Mo(s) 1.75 -1.38 0.10; Mo(s) -2.83 3.73 0.09; Mo(s) -0.08 3.79 0.13; Mo(s) -1.93 -6.60 0.05; Mo(s) 0.83 -6.53 0.08; Mo(s) -2.79 -4.00 0.05; Mo(s) -0.03 -3.94 0.03"}}, "notes": ["Whatever has over nine atoms other than H is in a wider cell than the rest. Each energy is taken against its own cell's clean slab."], "run_times": ["a search for a fragment's poses with the learned potential PET-MAD (143 atoms): 2,936 s on 16 vCPUs (AMD EPYC).", "a search for a step's saddles with the learned potential PET-MAD (143 atoms): 2,198 s on 16 vCPUs (AMD EPYC).", "rev-vdW-DF2 search for a saddle and its ends in our DFT code, with the learned potential PET-MAD choosing the steps, 2 runs (143 atoms): 2,841 to 5,385 s each on 16 vCPUs (AMD EPYC).", "rev-vdW-DF2 relaxation of a slab in our DFT code (100 atoms): 112 s on 16 vCPUs (AMD EPYC).", "rev-vdW-DF2 single point on a slab in our DFT code, with a search for lower electronic states, 2 runs (100 atoms): 46 to 698 s each on 16 vCPUs (AMD EPYC).", "r²SCAN+rVV10 single point on a slab in our DFT code, with a search for lower electronic states, 2 runs (100 to 143 atoms): 342 to 505 s each on 16 vCPUs (AMD EPYC, Intel Xeon).", "optB88-vdW single point on a slab in our DFT code, with a search for lower electronic states, 2 runs (100 to 143 atoms): 82 to 290 s each on 16 vCPUs (AMD EPYC, Intel Xeon).", "RPBE single point on a slab in our DFT code, with a search for lower electronic states, 2 runs (100 to 143 atoms): 78 to 117 s each on 16 vCPUs (AMD EPYC).", "searches for saddles and their ends with a learned potential, and not DFT (143 atoms): 28 s on one shared H100.", "rev-vdW-DF2 single point on a slab in our DFT code, with a search for lower electronic states (143 atoms): 914 s on 32 vCPUs (AMD EPYC).", "rev-vdW-DF2 force constants of an adsorbate by finite differences in our DFT code (143 atoms): 3,843 s on 16 vCPUs (Intel Xeon).", "a run of our DFT code that needed more memory, 7 runs (143 atoms): 275 to 4,364 s each on 16 vCPUs (AMD EPYC, Intel Xeon).", "rev-vdW-DF2 force constants of an adsorbate by finite differences in our DFT code, 7 runs (143 atoms): 1,623 to 3,765 s each on 32 vCPUs (AMD EPYC, Intel Xeon)."]}